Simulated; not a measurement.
{"formula": "RbMo(SO4)2", "space_group": "P-3", "property": "magnetocrystalline anisotropy and orbital moments", "method": {"name": "r²SCAN with spin–orbit coupling, in the projected form, by second variation", "program": "dft", "known_error": "On insulators with first-row d³ or high-spin d⁵ ions in our tests, it missed the measured anisotropy by up to 0.35 meV per magnetic atom. On eight of those in the DFT code, second variation missed by up to 0.13 meV, which was half of that crystal's measured value, and gave the wrong sign for one with a tiny anisotropy. r²SCAN has no unique form for spins that can tilt. On 60 random magnets with small cells, in the DFT code but with older PAW data and coarser k-meshes, the spin–orbit part in its multicollinear form, which we trust less, differed from the projected form's by a median of 21%, and had the other sign for 6. In the projected form, second variation came within 10% of self-consistent runs for 56 of the 58 of those that had both."}, "notes": ["These values belong to the calculated collinear order, which may well not be the real one, and another order would have others.", "With 4d and 5d ions we have set three insulators against measurements, whose sizes are uncertain by a factor of two or three. For SrRu₂O₆ and NaOsO₃ r²SCAN gave the measured easy axis, but a smaller size, by up to about five times, or fifteen with canting left out. For (NH₄)₂ReF₆, with rubidium standing in for its ammonium, it gave about twice the size that a powder's susceptibility suggests, and the other sign.", "The anisotropy is for 0 K, and includes the dipolar energy. We haven't tested the orbital moments against measurements.", "The remaining notes are on the crystal's structure and ground state.", "The gap in r²SCAN+U may be too narrow, but a U on Mo or W can also open a gap in a crystal that is really a metal.", "r²SCAN+U can choose the wrong magnetic order, or give one to a crystal that really has none."], "caution": "Some of these results are doubtful; see the notes after them.", "values": {"anisotropy_constant_MJ_per_m3": -0.17, "anisotropy_energy_meV_per_magnetic_atom": -0.18, "easy_plane_at_right_angles_to": "c", "direction_is_clear_of_the_known_error": false, "spin_magnetisation_T": 0.2, "orbital_moments_μB": {"spins along c": {"Mo": -0.065}, "spins along a": {"Mo": -0.07}}}, "structure": {"cell": {"a": 4.916, "c": 8.477}, "sites": [["Rb", "1a", 0, 0, 0], ["Mo", "1b", 0, 0, 0.5], ["S", "2d", "1/3", "2/3", 0.2878], ["O", "2d", "1/3", "2/3", 0.1168], ["O", "6g", 0.0636, 0.3686, 0.3476]], "relaxed_in": "r²SCAN+U (U = 2.7 eV on Mo)", "starting_structure": "a calculated one from the Alexandria database"}, "ground_state": {"method": "r²SCAN+U", "program": "dft", "energy_above_hull_meV_per_atom": 0, "magnetic_order": "ferromagnetic", "kind_of_order_is_decided_in_this_method": false}, "notes_on_the_results": {"notes": ["Spin–orbit coupling is added to the collinear state by second variation. In r²SCAN the spin moments within atomic spheres are Mo 1.77 μB. This calculation leaves out the U, so its moments and gap differ from the ground state's. Without spin–orbit coupling, and on a rough k-mesh, the gap is about 2.6 eV.", "The spins come out lying in the plane at right angles to c. Along c they cost 0.184 meV per magnetic atom more, so K = −0.166 MJ/m³. In our tests on insulators semilocal functionals have missed by as much as this K, so which direction is easiest is in some doubt.", "In meV per magnetic atom, the energy along a less that along c is made of −0.170 from spin–orbit coupling in second variation and −0.015 from the dipolar fields between the atoms (without a sample's shape). Half the change in each element's spin–orbit energy is Rb +0.000, Mo −0.188, S +0.007, O +0.006. That splits what two elements cause together equally between them, and would add up to the first part if second order were exact.", "Orbital moments are means over a site's atoms, projected on orthogonalised (Löwdin) atomic orbitals, in second variation, and positive where parallel to the atom's spin.", "The anisotropy field 2|K|/M would be 2.12 T, but no field, magnetic hardness or energy product is given as a value where μ₀M is under 0.2 T.", "The dipolar part is summed over the spin density of the run without spin–orbit coupling. It leaves out each atom's field on itself, taking an atom to be all the points that lie nearest to it. With touching spheres as the atoms, it would be −0.018 meV per magnetic atom, in place of −0.015.", "In its projected form, r²SCAN sees the spin density only along the direction that is being tested, so a tilt of the spins away from that direction has no exchange field.", "The finest k-mesh has 600 points, with a smearing of 0.05 eV. The directions are compared by their free energies at that smearing. The PAW data and the cutoff, of 594 eV, are the defaults of the DFT code.", "The remaining notes are on the crystal's structure and ground state.", "The magnetic order is undecided, since the lowest states are too close to rank with confidence."]}, "run_times": {"this_property": ["r²SCAN single point (12 atoms, 75 k-points, spin-polarised): 36 s on 4 vCPUs (Intel Xeon).", "NumPy and SciPy, dipolar sum over the spin density: 18 s on 4 vCPUs (Intel Xeon).", "r²SCAN single point with force-theorem magnetic anisotropy, continued from the converged state (12 atoms, 75 k-points, 600-point k-mesh for the non-self-consistent bands, spin-polarised): 3.3 min on 4 vCPUs (Intel Xeon).", "Together these used 17 vCPU-minutes."]}}